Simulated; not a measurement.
{"formula": "Zn4P6N12S", "space_group": "I-43m", "property": "point defect", "of": {"defect": "N vacancy"}, "method": {"name": "HSE06 supercell at one k-point, with the atoms held where r²SCAN left them after a search in PBEsol, and corrected for its size", "program": "VASP 6.6.1, with our DFT code for the band gap and the permittivities, and pydefect 0.10.1 for the correction", "known_error": "Seven anion vacancies' levels were 0.5 eV from measured ones on average."}, "notes": ["The remaining notes are on the crystal's structure and ground state.", "The gap in r²SCAN is typically 20 to 30% too narrow, by our tests."], "caution": "Some of these results are doubtful; see the notes after them.", "structure": {"cell": {"a": 8.176}, "sites": [["Zn", "8c", 0.1658, 0.1658, 0.1658], ["P", "12d", 0.25, 0.5, 0], ["N", "24g", 0.1401, 0.1401, 0.41], ["S", "2a", 0, 0, 0]], "relaxed_in": "r²SCAN", "starting_structure": "a calculated one from the Materials Project"}, "values": {"host_band_gap_eV": 5.83, "stable_charges": [3, 1, -1, -2, -3], "further_charges_may_be_stable": true, "transition_levels": [{"charges": "+3/+1", "above_valence_band_eV": 0.3, "below_conduction_band_eV": 5.52}, {"charges": "+1/-1", "above_valence_band_eV": 3.03, "below_conduction_band_eV": 2.8}, {"charges": "-1/-2", "above_valence_band_eV": 5.53, "below_conduction_band_eV": 0.3}, {"charges": "-2/-3", "above_valence_band_eV": 5.8, "below_conduction_band_eV": 0.02}]}, "ground_state": {"method": "r²SCAN", "program": "our DFT code", "energy_above_hull_meV_per_atom": 0, "magnetic_order": "none"}, "notes_on_the_results": {"notes": ["Charges from +3 to −3 were calculated, in a supercell of 92 atoms whose images lie 11.6 Å apart. There, at one mean-value k-point, away from Γ, VASP relaxed 19 defect structures with PBEsol, and then, with r²SCAN, the best at each charge that the defect held. A relaxation stops, often at its first step in the second functional, once it is predicted to gain under 4 meV more in the first or 8 meV in the second, and that gain is counted. One that runs out of steps may have up to 50 meV left. The size correction (after Kumagai and Oba) uses a static permittivity of 8.1.", "VASP then ran HSE06 on seven of the defect's structures and on the perfect cell, with the atoms held. Those are the states that were stable in r²SCAN or might become so, and the hybrid hasn't tested any other charge. The valence-band top is the perfect cell's highest level, moved by r²SCAN's step from its k-point to the true top, and the gap of 5.8 eV is HSE06's by our DFT code.", "As the Fermi level rises through the gap, the defect's charge goes from +3 to +1, then −1, then −2, then −3. (+3/+1) lies 0.30 eV above the valence-band top and 5.52 eV below the conduction-band bottom. It takes more than one electron at once (negative U), and there the charge +2 lies 1.51 eV higher. (+1/−1) lies 3.03 eV above the valence-band top and 2.80 eV below the conduction-band bottom. It takes more than one electron at once (negative U), and there the charge 0 lies 0.10 eV higher. (−1/−2) lies 5.53 eV above the valence-band top and 0.30 eV below the conduction-band bottom. (−2/−3) lies 5.80 eV above the valence-band top and 0.02 eV below the conduction-band bottom.", "Counting from the valence-band top, the study from r²SCAN's energies, in the same gap, has (+3/+1) at 0.34 eV; (+1/−1) at 3.07 eV; (−1/−2) at 5.45 eV; (−2/−3) at 5.76 eV.", "At a charge of +3, its 2 nearest P (at first 1.63 Å away) move about 0.45 Å outwards. At a charge of +1, its 2 nearest P (at first 1.63 Å away) move about 0.1 Å inwards. At a charge of −1, its 2 nearest P (at first 1.63 Å away) move about 0.1 Å outwards. At a charge of −2, with one unpaired electron and 45% of the atoms' spin on one Zn, its 2 nearest P (at first 1.63 Å away) move by under 0.05 Å on average. At a charge of −3, its 2 nearest P (at first 1.63 Å away) move about 0.1 Å inwards.", "That near the conduction-band bottom, and at so high a charge, (−1/−2) and (−2/−3) may not lie in the gap at all, given the error of the correction for the cell's size.", "The study in r²SCAN has these doubts, which the hybrid hasn't tested. With the Fermi level at the valence-band top, S on N's site and a distant vacancy of S together cost 0.5 eV less, so there this vacancy may turn into such a pair.", "In the study in r²SCAN, the last hole at a charge of +3 is bound hardly more deeply, if at all, than one that traps itself in the perfect crystal, which gains perhaps 0.22 eV with its self-interaction avoided. So it may belong or pass to the host, and that charge may not be stable. HSE06 often makes so wide a gap too narrow, by a few tenths of an eV or, in the widest, by over 2 eV, so levels may lie further from one edge or both than is given, and one just inside the true gap may be missed."]}, "run_times": {"this_property": ["Our DFT code, r²SCAN single point (23 atoms, 32 k-points): 10 s on 4 vCPUs (AMD EPYC).", "Our DFT code, HSE06 single point with band energies (23 atoms, 3×3×3 k-mesh, bands at 4 k-points): 62 s on 16 vCPUs (AMD EPYC).", "Our DFT code, r²SCAN single point with band energies (23 atoms, 4×4×4 k-mesh, bands at 4 k-points): 13 s on 4 vCPUs (AMD EPYC).", "Our DFT code, r²SCAN DFPT Γ-point phonons, permittivity and Born charges with their ground state (23 atoms, 32 k-points, further k-points of its own for the field's response): 43 s on 16 vCPUs (AMD EPYC).", "pydefect, finite-size charge corrections, 28 runs: 2 to 3 s each on 4 vCPUs, summing to 67 s.", "Its runs, timed or not, include those on the perfect crystal, and the semilocal search for the defect's structures."]}}